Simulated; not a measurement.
{"formula": "Ag2CdSiTe3S", "space_group": "Cm", "property": "phonon spectrum", "method": {"name": "harmonic phonons by finite displacements in r²SCAN+rVV10", "program": "The DFT code for the forces and phonopy 4.13 for the dynamical matrices, with our own scripts for the force constants, their interpolation and the sums", "known_error": "In our tests of r²SCAN on insulators without moments, the highest optical frequency at Γ, without any longitudinal shift, was typically 1.3% from the measured one (91 crystals) and the entropy at 298 K 1.2% (62), with nine in ten within about 6 and 4%, but one soft polar mode was 30% too low. Those tests had phonopy's usual interpolation, and not this one, which hasn't been tested against measurement. It's least sure for the softest sound waves, which it can make too stiff or too soft, and so for the displacements, above all in layers, chains or molecules."}, "notes": ["The force constants are from frozen waves at 6 distinct wavevectors, on a superlattice that is at least 12 Å across.", "The LO–TO splitting is from Born charges and ε∞ found by perturbation theory with r²SCAN.", "The optical frequencies at Γ are without the shift of the longitudinal modes.", "The sums over the modes are given whether or not the crystal survives to each temperature, and leave out anharmonicity and thermal expansion.", "An instability between the calculated wavevectors could be missed, as could a weak one to a uniform strain.", "The Debye temperature is that of a Debye spectrum with the same mean frequency, and can lie far from the usual one, which rests on the sound waves.", "Wavevectors q are in the reciprocal axes of the conventional cell. After ≡ comes the shortest equivalent one.", "The values leave out spin–orbit coupling.", "The remaining notes are on the crystal's structure and ground state.", "r²SCAN+rVV10 puts Cu's and Ag's filled d levels too high, so such a compound's gap is typically 0.6 to 1.1 eV too narrow, and can close."], "values": {"has_imaginary_modes": false, "highest_frequency_cm-1": 480, "optical_frequencies_at_gamma_cm-1": [27, 30, 39, 60, 61, 64, 104, 115, 116, 131, 132, 141, 145, 146, 151, 214, 240, 240, 336, 342, 462], "highest_longitudinal_frequency_at_gamma_cm-1": 480, "frequencies_at_zone_boundary_cm-1": {"q = (1, 0, 0) ≡ (0, 1, 0)": [19, 30, 33, 34, 35, 45, 51, 62, 91, 108, 108, 122, 125, 128, 139, 144, 148, 151, 221, 238, 240, 344, 350, 475], "q = (0, 0, 1/2)": [20, 25, 26, 32, 38, 53, 55, 58, 81, 98, 118, 121, 128, 135, 137, 143, 147, 149, 220, 238, 239, 344, 350, 471], "q = (1/2, 1/2, 1/2)": [21, 30, 33, 36, 48, 55, 62, 65, 90, 101, 107, 116, 124, 132, 135, 141, 146, 158, 216, 239, 241, 338, 344, 470], "q = (1, 0, 1/2)": [21, 29, 32, 34, 38, 45, 50, 53, 94, 103, 117, 120, 127, 128, 138, 145, 147, 150, 214, 240, 243, 346, 354, 471], "q = (1/2, 1/2, 0)": [23, 30, 33, 38, 44, 59, 63, 66, 83, 99, 105, 118, 130, 134, 135, 140, 143, 158, 218, 239, 241, 340, 352, 464]}, "dispersion_cm-1": {"(ζ, 0, 0)": {"ζ = 0": [0, 0, 0, 27, 30, 39, 61, 61, 64, 106, 115, 123, 131, 132, 141, 145, 146, 151, 215, 240, 243, 336, 356, 465], "ζ = 1/4*": [16, 18, 28, 33, 36, 44, 58, 61, 67, 104, 116, 120, 132, 133, 141, 143, 146, 150, 216, 240, 243, 340, 353, 464], "ζ = 1/2*": [22, 28, 28, 34, 41, 52, 61, 64, 78, 101, 114, 115, 134, 135, 138, 141, 146, 149, 218, 240, 242, 345, 349, 466], "ζ = 3/4*": [19, 30, 31, 34, 42, 48, 54, 61, 89, 105, 110, 116, 129, 133, 138, 145, 145, 149, 220, 239, 240, 345, 349, 471], "ζ = 1": [19, 30, 33, 34, 35, 45, 51, 62, 91, 108, 108, 122, 125, 128, 139, 144, 148, 151, 221, 238, 240, 344, 350, 475]}, "(0, ζ, 0)": {"ζ = 0": [0, 0, 0, 27, 30, 40, 60, 61, 64, 104, 116, 119, 131, 132, 141, 146, 151, 152, 214, 240, 242, 342, 348, 462], "ζ = 1/4*": [13, 17, 26, 31, 35, 42, 58, 62, 67, 105, 113, 118, 130, 134, 139, 143, 147, 158, 215, 240, 242, 342, 348, 463], "ζ = 1/2*": [21, 30, 32, 34, 39, 49, 58, 68, 72, 104, 107, 118, 129, 135, 137, 138, 147, 160, 217, 239, 241, 343, 347, 466], "ζ = 3/4*": [22, 31, 34, 35, 40, 46, 52, 64, 86, 104, 108, 120, 127, 131, 137, 140, 148, 156, 219, 239, 240, 345, 347, 472], "ζ = 1": [19, 30, 33, 34, 35, 45, 51, 62, 91, 108, 108, 122, 125, 128, 139, 144, 148, 151, 221, 238, 240, 344, 350, 475]}, "(0, 0, ζ)": {"ζ = 0": [0, 0, 0, 27, 30, 39, 61, 61, 65, 107, 115, 116, 131, 132, 143, 145, 146, 151, 214, 240, 242, 336, 349, 469], "ζ = 1/8*": [10, 11, 20, 27, 32, 38, 60, 60, 65, 106, 116, 117, 131, 133, 142, 144, 146, 151, 215, 240, 241, 337, 349, 469], "ζ = 1/4*": [18, 19, 28, 29, 35, 43, 59, 59, 66, 104, 118, 120, 129, 135, 139, 143, 146, 150, 217, 239, 240, 340, 349, 470], "ζ = 3/8*": [22, 24, 25, 32, 36, 51, 56, 58, 74, 101, 119, 120, 128, 135, 137, 143, 146, 149, 219, 239, 239, 342, 350, 471], "ζ = 1/2": [20, 25, 26, 32, 38, 53, 55, 58, 81, 98, 118, 121, 128, 135, 137, 143, 147, 149, 220, 238, 239, 344, 350, 471]}}, "density_of_states": {"bin_width_cm-1": 25, "percent_of_modes": [5, 17, 12, 3, 13, 21, 4, 0, 4, 8, 0, 0, 0, 7, 1, 0, 0, 0, 4, 0]}, "mean_frequency_cm-1": 143, "mean_frequency_by_element_cm-1": {"Ag": 77, "Cd": 88, "Si": 327, "Te": 110, "S": 249}, "debye_temperature_of_the_mean_frequency_K": 275, "widest_gap_cm-1": 106, "branch_groups": [{"branches": 18, "range_cm-1": [0, 160], "kinetic_energy_percent": {"Te": 47, "Ag": 32, "Cd": 16}}, {"branches": 1, "range_cm-1": [214, 221], "kinetic_energy_percent": {"S": 47, "Si": 26, "Te": 23}}, {"branches": 2, "range_cm-1": [238, 243], "kinetic_energy_percent": {"S": 86}}, {"branches": 2, "range_cm-1": [336, 356], "kinetic_energy_percent": {"Si": 87}}, {"branches": 1, "range_cm-1": [462, 480], "kinetic_energy_percent": {"Si": 60, "S": 39}}], "zero_point_energy_meV_per_atom": 26.6, "vibrational_free_energy_meV_per_atom": {"50 K": 25, "100 K": 17, "200 K": -11, "298 K": -51, "600 K": -214, "1000 K": -490}, "vibrational_entropy_J_per_K_mol_atoms": {"50 K": 9.6, "100 K": 19.8, "200 K": 33.8, "298 K": 42.9, "600 K": 59.8, "1000 K": 72.4}, "isochoric_heat_capacity_J_per_K_mol_atoms": {"50 K": 11.5, "100 K": 17.7, "200 K": 22.1, "298 K": 23.5, "600 K": 24.6, "1000 K": 24.8}, "isochoric_specific_heat_at_298_K_J_per_g_K": 0.244, "mean_on_site_force_constant_N_per_m": {"Ag": 53, "Cd": 68, "Si": 197, "Te": 118, "S": 137}, "rms_displacement_along_one_axis_at_298_K_Å": {"Ag": 0.196, "Cd": 0.159, "Si": 0.112, "Te": 0.139, "S": 0.131}, "rms_displacement_along_one_axis_at_0_K_Å": {"Ag": 0.056, "Cd": 0.05, "Si": 0.051, "Te": 0.043, "S": 0.055}, "rms_displacement_by_axis_at_298_K_Å": {"Ag": {"a": 0.198, "b": 0.202, "c": 0.194}, "Cd": {"a": 0.157, "b": 0.147, "c": 0.167}, "Si": {"a": 0.112, "b": 0.112, "c": 0.111}, "Te": {"a": 0.147, "b": 0.137, "c": 0.139}, "S": {"a": 0.115, "b": 0.145, "c": 0.116}}}, "structure": {"cell": {"a": 8.512, "b": 8.705, "c": 7.389, "beta": 124}, "sites": [["Ag", "4b", 0, 0.221, 0], ["Cd", "2a", 0.5042, 0, 0.465], ["Si", "2a", 0.0198, 0, 0.4628], ["Te", "2a", 0.6597, 0, 0.2077], ["Te", "4b", 0.1175, 0.2275, 0.7153], ["S", "2a", 0.1288, 0, 0.2621]], "relaxed_in": "r²SCAN+rVV10", "starting_structure": "a calculated one from the Open Quantum Materials Database"}, "ground_state": {"method": "r²SCAN+rVV10", "program": "dft", "energy_above_hull_meV_per_atom": 63, "magnetic_order": "none"}, "notes_on_the_results": {"notes": ["For the interpolation, each force constant, apart from the dipoles' part, which is summed by Ewald's method, is shared among its pair's periodic images, with weights that fall as the seventh power of their distance, and the shares are then adjusted to meet Born and Huang's conditions of rotational invariance and zero stress. That leaves the modes at the superlattice's own wavevectors as they were calculated.", "The zone's boundary is listed only where a wave doubles the cell. The softest mode there has 63% of its kinetic energy on Ag and 35% on Te. Ag moves furthest.", "The dispersion's lines are in the reciprocal axes of the conventional cell, and run from Γ up to the wave that doubles the primitive cell. A point with * is interpolated, which is least sure for the lowest branches, and can make a real mode imaginary, or an imaginary one real. At ζ = 0 the longitudinal modes have their shift for that direction."]}, "run_times": {"this_property": ["r²SCAN+rVV10 single point, 121 runs: from 15 s (8 atoms, 256 k-points) to 58 s (16 atoms, 128 k-points) on 16 vCPUs (AMD EPYC), summing to 75 min.", "r²SCAN DFPT permittivity and Born charges with their ground state (8 atoms, 100 k-points, further k-points of its own for the field's response): 2.5 min on 16 vCPUs (AMD EPYC).", "phonopy, phonon spectrum and thermal properties from given force constants (8 atoms): 2 s on 4 vCPUs (AMD EPYC).", "phonopy, phonon spectrum and thermal properties from given force constants (8 atoms): 10 s on 1 vCPU (Intel Xeon).", "phonopy, phonon density of states from given force constants (8 atoms): 4 s on 1 vCPU (Intel Xeon).", "phonopy, phonon dispersion from given force constants (8 atoms): 1 s on 1 vCPU (Intel Xeon).", "Together these used 21 vCPU-hours."]}}